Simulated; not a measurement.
{"formula": "La2ZrS5", "space_group": "Pnma", "property": "lattice thermal conductivity", "of": {"temperature_K": 600}, "method": {"name": "the phonons' Boltzmann equation with three-phonon, four-phonon and isotope scattering, and wave-like tunnelling between branches, on forces from r²SCAN", "program": "The DFT code, phono3py 4.13 and FourPhonon 1.3, with our own scripts for the force constants", "known_error": "In our test of r²SCAN near 300 K on 7 crystals with such strongly damped phonons, it was typically a factor of 1.4 from the measured value, and mostly too low."}, "notes": ["The conductivity is a mean over directions, for the perfect lattice as it is at 0 K, whether or not that survives to this temperature.", "The force constants were fitted to the forces in 46 randomly displaced supercells, with Born charges found by perturbation theory with r²SCAN.", "The strongest bonds set the cubic forces' share, which says little of a loosely held atom.", "The carriers' medians are weighted by the heat that each mode carries, and that of the free path needn't be the product of the other two. These medians follow whichever modes still carry the heat, so more scattering can raise them.", "Branches are counted from the lowest at each wavevector.", "The phonons' mesh has 175 wavevectors, and a listed mode's share of the heat is that of all its equivalent wavevectors together. The modes nearest Γ also stand for the longer waves that the mesh misses, so their shares, and those of the lowest frequencies, depend on the mesh.", "Tunnelling between branches is in the conductivity, and is left out of the shares of the heat and of the medians.", "The grains' walls are taken to scatter every phonon. The values by axis within one grain have the bulk crystal's tunnelling.", "An element's sites are numbered in the order in which the structure lists them.", "Wavevectors q are in the reciprocal axes of the conventional cell.", "The remaining notes are on the crystal's structure and ground state.", "The gap in r²SCAN is typically 20 to 30% too narrow, by our tests."], "caution": "Some of these results are doubtful; see the notes after them.", "values": {"conductivity_W_per_m_K": 1.2, "conductivity_by_axis_W_per_m_K": {"a": 0.96, "b": 1.5, "c": 1.2}, "isotopically_pure_conductivity_W_per_m_K": 1.2, "conductivity_in_100_nm_grains_W_per_m_K": 1.1, "conductivity_by_axis_within_one_100_nm_grain_W_per_m_K": {"a": 0.82, "b": 1.3, "c": 1.0}, "frequency_below_which_heat_is_carried_in_100_nm_grains_cm-1": {"50%": 50, "90%": 146}, "percent_of_heat_by_the_lowest_three_branches_in_100_nm_grains": 57, "lattice_thermal_diffusivity_mm2_per_s": 0.66, "isochoric_heat_capacity_MJ_per_m3_K": 1.83, "heat_carriers": {"median_free_path_nm": 15, "median_speed_km_per_s": 2.5, "median_lifetime_ps": 4.3, "percent_of_heat_capacity_that_carries_half_the_heat": 0.57}, "frequency_below_which_heat_is_carried_cm-1": {"50%": 45, "90%": 132}, "percent_of_heat_by_frequency_cm-1": {"0 to 25": 16, "25 to 50": 40, "50 to 75": 19, "75 to 100": 8, "100 to 125": 6, "125 to 150": 4, "150 to 175": 1, "175 to 200": 1, "200 to 225": 1, "over 225": 4}, "percent_of_heat_by_branch": {"1": 26, "2": 24, "3": 13, "4": 7, "5": 2, "6": 1, "7 to 96": 26}, "modes_that_carry_the_most_heat": [{"branch": 4, "at": "q = (0, 1/5, 1/7)", "equivalent_wavevectors": 4, "frequency_cm-1": 58, "speed_km_per_s": 5.3, "lifetime_ps": 4.3, "percent_of_heat": 3.2}, {"branch": 3, "at": "q = (0, 0, 1/7)", "equivalent_wavevectors": 2, "frequency_cm-1": 32, "speed_km_per_s": 4.8, "lifetime_ps": 10, "percent_of_heat": 3.0}, {"branch": 4, "at": "q = (1/5, 1/5, 0)", "equivalent_wavevectors": 4, "frequency_cm-1": 55, "speed_km_per_s": 4.9, "lifetime_ps": 4.3, "percent_of_heat": 2.8}, {"branch": 1, "at": "q = (0, 0, 1/7)", "equivalent_wavevectors": 2, "frequency_cm-1": 15, "speed_km_per_s": 2.3, "lifetime_ps": 37, "percent_of_heat": 2.6}, {"branch": 2, "at": "q = (1/5, 0, 0)", "equivalent_wavevectors": 2, "frequency_cm-1": 18, "speed_km_per_s": 3.1, "lifetime_ps": 24, "percent_of_heat": 2.6}, {"branch": 2, "at": "q = (1/5, 0, 1/7)", "equivalent_wavevectors": 4, "frequency_cm-1": 28, "speed_km_per_s": 3.1, "lifetime_ps": 11, "percent_of_heat": 2.5}, {"branch": 3, "at": "q = (0, 1/5, 0)", "equivalent_wavevectors": 2, "frequency_cm-1": 44, "speed_km_per_s": 4.6, "lifetime_ps": 6.6, "percent_of_heat": 2.5}, {"branch": 3, "at": "q = (1/5, 0, 1/7)", "equivalent_wavevectors": 4, "frequency_cm-1": 37, "speed_km_per_s": 3.6, "lifetime_ps": 7.9, "percent_of_heat": 2.4}], "heat_capacity_weighted_anharmonic_linewidth_percent_of_frequency": 4.3, "cubic_forces_at_classical_thermal_displacements_percent_of_harmonic": 21, "four_phonon_percent_of_heat_carrying_phonons_scattering": 14, "tunnelling_percent_of_conductivity": 28}, "structure": {"cell": {"a": 11.599, "b": 8.224, "c": 7.445}, "sites": [["La", "8d", 0.1724, 0.0013, 0.0529], ["Zr", "4c", 0.0093, 0.25, 0.5729], ["S", "4c", 0.0046, 0.25, 0.9417], ["S", "4c", 0.19, 0.25, 0.3576], ["S", "4c", 0.2932, 0.25, 0.8368], ["S", "8d", 0.0762, 0.5339, 0.6739]], "relaxed_in": "r²SCAN", "starting_structure": "a measured one from the Crystallography Open Database"}, "ground_state": {"method": "r²SCAN", "program": "dft", "energy_above_hull_meV_per_atom": 0, "magnetic_order": "none"}, "notes_on_the_results": {"notes": ["The conductivity would be 13% higher without four-phonon scattering, and unchanged in the relaxation-time approximation.", "Our own correction for the longest sound waves, which phono3py's mesh samples poorly, gives 12% of the conductivity.", "Tunnelling isn't calculated again for the mean values without four-phonon scattering, with one isotope of each element and in grains, but is held at 0.34 W/(m K).", "By the fitted force constants, the lowest optical mode at Γ is 50 cm⁻¹, moving the atoms mostly along c, with 82% of its kinetic energy on La and 17% on S; and the lowest mode of the waves that double the cell, at q = (1/2, 0, 0), is 31 cm⁻¹, moving the atoms mostly along c, with 63% of its kinetic energy on La, 25% on S (11% on S4) and 12% on Zr. Under 40 cm⁻¹ the fit can be off by tens of cm⁻¹, and can hide a weak instability.", "At 600 K its phonons are strongly damped. Heat then also shifts their frequencies, which is left out, and can change the value by a third or more.", "A separate calculation of its harmonic spectrum, by frozen waves, found no imaginary mode at its own wavevectors."]}, "run_times": {"this_property": ["Drawing of randomly displaced supercells: 2 s on 4 vCPUs (Intel Xeon).", "r²SCAN single point, 50 runs: from 22 s (96 atoms, 4 k-points) to 2.1 min (160 atoms, 2×2×2 k-mesh) on 16 vCPUs (AMD EPYC), summing to 37 min.", "r²SCAN DFPT permittivity and Born charges with their ground state (32 atoms, 36 k-points, further k-points of its own for the field's response): 2.7 min on 16 vCPUs (AMD EPYC).", "phono3py and FourPhonon, phonon Boltzmann transport with three-phonon scattering and randomly sampled four-phonon processes, after a fit of force constants to given forces (32 atoms, 175 three-phonon q-points): 7.3 min on 16 vCPUs (AMD EPYC).", "Together these used 13 vCPU-hours."]}}